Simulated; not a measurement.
{"formula": "ScSbSe3", "space_group": "P2_1/m", "property": "point defect", "of": {"defect": "Ni on Sc's site"}, "method": {"name": "HSE06 supercell at one k-point, with the atoms held where r²SCAN+rVV10 left them after a search in PBEsol, and corrected for its size", "program": "VASP 6.6.1, with our DFT code for the band gap and the permittivities, and pydefect 0.10.1 for the correction", "known_error": "Twelve levels of V to Ni in five semiconductors, none an oxide or halide, lay 0.2 eV too near the valence band on average and up to 0.75."}, "notes": ["Charges from +1 to −3 were calculated, in a supercell of 50 atoms whose images lie 10.5 Å apart. There, at one mean-value k-point, away from Γ, VASP relaxed 28 defect structures with PBEsol, and then, with r²SCAN+rVV10, the best at each charge that the defect held. A relaxation stops, often at its first step in the second functional, once it is predicted to gain under 4 meV more in the first or 8 meV in the second, and that gain is counted. One that runs out of steps may have up to 50 meV left. The size correction (after Kumagai and Oba) uses a static permittivity of 8 to 26 by axis.", "Where Ni has a partly filled d or f shell, its levels are less sure, since its structures and spins come from semilocal functionals, and a hybrid too can misplace such a shell.", "Only the nearest neighbours are listed, so longer bonds may be left out.", "The remaining notes are on the crystal's structure and ground state.", "Without spin–orbit coupling, a narrow gap in r²SCAN+rVV10 of a compound of Sb, Te, Hg or Tl can be too wide as well as too narrow."], "caution": "Some of these results are doubtful; see the notes after them.", "structure": {"cell": {"a": 7.007, "b": 3.888, "c": 9.657, "beta": 89.94}, "sites": [["Sc", "2e", 0.0688, 0.25, 0.326], ["Sb", "2e", 0.4195, 0.25, 0.7017], ["Se", "2e", 0.0876, 0.25, 0.8323], ["Se", "2e", 0.397, 0.25, 0.1587], ["Se", "2e", 0.7772, 0.25, 0.5095]], "relaxed_in": "r²SCAN+rVV10", "starting_structure": "a calculated one from the Alexandria database"}, "values": {"host_band_gap_eV": 1.13, "stable_charges": [0, -1], "further_charges_may_be_stable": true, "transition_levels": [{"charges": "0/-1", "above_valence_band_eV": null, "below_conduction_band_eV": null}]}, "ground_state": {"method": "r²SCAN+rVV10", "program": "our DFT code", "energy_above_hull_meV_per_atom": 27, "magnetic_order": "none"}, "notes_on_the_results": {"notes": ["VASP then ran HSE06 on five of the defect's structures and on the perfect cell, with the atoms held. Those are the states that were stable in r²SCAN or might become so, with any other spin that lay lowest in PBEsol but that neither of the two could hold, and the hybrid hasn't tested any other charge. The valence-band top is the perfect cell's highest level, moved by r²SCAN's step from its k-point to the true top, and the gap of 1.1 eV is HSE06's by our DFT code. These values leave out spin–orbit coupling, which narrows the ground state's gap by 0.04 eV.", "As the Fermi level rises through the gap, the defect's charge goes from 0 to −1. (0/−1) isn't settled: at a charge of 0, a further hole may well be held like the one before it, but this method can't show by how much. It isn't known whether the defect can turn positive.", "Counting from the valence-band top, the study from r²SCAN+rVV10's energies, in the same gap, has (0/−1) not settled; (−1/−3) at 0.78 eV.", "At a charge of −1, with two unpaired electrons and 83% of the atoms' spin on one Ni, it has 6 Se at 2.58 to 2.68 Å, where Sc had 6 Se at 2.70 to 2.81 Å.", "In HSE06 some of the charge is in a band at a charge of 0, so that state is left out.", "These further numbers aren't settled. A state at a charge of 0 isn't counted, since some of the charge is in a band. If it is counted, then by HSE06's own states, at 0, −1, −2 and −3, (0/−1) lies 0.04 eV inside the valence band. The energy of so spread a hole depends on the cell. At its one k-point, the perfect crystal's highest filled level lies 0.36 eV below the valence-band top, and the hole gains up to 0.10 eV by exchange with itself."]}, "run_times": {"this_property": ["Our DFT code, r²SCAN single point, 2 runs (10 atoms): 7 s (36 k-points) and 13 s (144 k-points) on 4 vCPUs (AMD EPYC).", "Our DFT code, r²SCAN single point with band energies (10 atoms, 96 k-points, bands at 139 k-points): 12 s on 16 vCPUs (AMD EPYC).", "Our DFT code, r²SCAN single point with band energies, 2 runs (10 atoms): 13 s (72 k-points, bands at 4 k-points) and 18 s (96 k-points, bands at 40 k-points) on 4 vCPUs (AMD EPYC).", "Our DFT code, HSE06 single point with band energies (10 atoms, 72 k-points, bands at 2 k-points): 2.9 min on 16 vCPUs (AMD EPYC).", "Our DFT code, r²SCAN DFPT Γ-point phonons, permittivity and Born charges with their ground state (10 atoms, 96 k-points, further k-points of its own for the field's response): 82 s on 16 vCPUs (AMD EPYC).", "pydefect, finite-size charge corrections, 38 runs: 2 to 7 s each on 4 vCPUs, summing to 1.7 min.", "Its runs, timed or not, include those on the perfect crystal, and the semilocal search for the defect's structures."]}}